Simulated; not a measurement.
{"formula": "TlVO2F2", "space_group": "P2_1/m", "property": "effective masses", "method": {"name": "r²SCAN without spin–orbit coupling or phonons, as the bare bands' conductivity masses, averaged over each edge's carriers at 300 K", "program": "The DFT code and BoltzTraP2 26.3.1", "known_error": "In our tests against HSE06 with spin–orbit coupling, r²SCAN's mean masses were 8% off for the electrons of 12 semiconductors and 13% off for the holes of nine, which were mostly too light."}, "notes": ["A carrier's mass is the harmonic mean over directions.", "The distance to the next band is the least at one k-point, among the states within 0.1 eV of the edge.", "Values are capped at 50 mₑ. A heavier mass is only rough, and the interpolation's noise can make it far too light.", "Coordinates of k are in the reciprocal axes of the conventional cell.", "The remaining notes are on the crystal's structure and ground state.", "The gap in r²SCAN is typically 20 to 30% too narrow, by our tests."], "structure": {"cell": {"a": 7.017, "b": 3.536, "c": 8.048, "beta": 105.28}, "sites": [["Tl", "2e", 0.1225, 0.25, 0.2631], ["V", "2e", 0.3681, 0.25, 0.8278], ["O", "2e", 0.2157, 0.25, 0.642], ["O", "2e", 0.588, 0.25, 0.1139], ["F", "2e", 0.1695, 0.25, 0.9475], ["F", "2e", 0.6006, 0.25, 0.7574]], "relaxed_in": "r²SCAN", "starting_structure": "a calculated one, made by putting other elements into a structure from the Materials Project or the Crystallography Open Database and relaxing it with the learned potential PET-OMat"}, "values": {"electron_mass_mₑ": 2.3, "electron_masses_by_direction_mₑ": {"along b": 0.77, "along a": "over 50", "normal to the ab plane": "over 50"}, "electron_density_of_states_mass_mₑ": 7.7, "effective_density_of_conduction_states_at_300_K_per_cm3": 5.4e+20, "conduction_bottom_at": "zone-boundary point k = (0.5, 0, 0)", "distance_to_the_next_conduction_band_eV": 0.02, "hole_mass_mₑ": 1.6, "hole_masses_by_direction_mₑ": {"along b": 0.69, "at 10° from the normal to the bc plane": 3.3, "at 10° from c": 8.8}, "hole_density_of_states_mass_mₑ": 3.8, "effective_density_of_valence_states_at_300_K_per_cm3": 1.8e+20, "valence_top_at": "near k = (0.49, 0.48, −0.43)", "distance_to_the_next_valence_band_eV": 0.0}, "ground_state": {"method": "r²SCAN", "program": "dft", "energy_above_hull_meV_per_atom": 19, "magnetic_order": "none"}, "notes_on_the_results": {"notes": ["Electrons, whose edge lies at the zone-boundary point k = (0.5, 0, 0): 0.77 mₑ along b, 95 along a and 4100 normal to the ab plane, with a harmonic mean of 2.30. Their density-of-states mass, with all bands and valleys, is 7.75 mₑ. At the edge's own wavevector, the next band lies 0.08 eV higher. Among the states within 0.1 eV of the edge, that vertical distance falls to about 0.02 eV.", "The remaining notes are on the crystal's structure and ground state.", "Another structure of this formula, one built by analogy with a form of LiVO₂F₂, in space group P2_1/c, lies 13 meV per atom below the crystal."]}, "run_times": {"this_property": ["r²SCAN single point with band energies, 2 runs (12 atoms, 48 k-points): 9 s (bands at 1 k-point) and 15 s (bands at 80 k-points) on 4 vCPUs (AMD EPYC).", "r²SCAN single point with band energies, 4 runs (12 atoms, 48 k-points): from 9 s (bands at 286 k-points) to 11 s (bands at 256 k-points) on 16 vCPUs (AMD EPYC), summing to 40 s.", "BoltzTraP2, band interpolation and Boltzmann transport (12 atoms, 5 bands, 582 irreducible k-points): 5 s on 4 vCPUs (AMD EPYC).", "Together these used 13 vCPU-minutes."]}}